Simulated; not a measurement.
{"formula": "LiPdCrO4", "space_group": "Imma", "property": "magnetic ground state among collinear orders", "method": {"name": "r²SCAN+U (U = 1 eV on Cr)", "program": "dft", "known_error": "On oxides and halides with a U in our tests, it told rightly whether a magnet has a net moment or is an antiferromagnet in 158 of 184, missed measured ordered moments by 0.3 μB on average, and gave an order to 10 of 11 that really have none. Its competing phases and elements may have used any of our builds. Put on one zero, their energies agreed within 0.13 meV per atom in nine of ten, but about one magnetic run in fifty ended in another state."}, "notes": ["The moments are spins alone, and a site's is that within a sphere whose radius is about 0.4 of its atom's shortest bond.", "In our tests on oxides, the gap in r²SCAN with a U missed measured ones by 0.5 eV on average, and was about as often too wide as too narrow."], "caution": "Some of these results are doubtful; see the notes after them.", "structure": {"cell": {"a": 5.843, "b": 6.01, "c": 8.393}, "sites": [["Li", "4e", 0, 0.25, 0.6373], ["Pd", "4a", 0, 0, 0], ["Cr", "4c", 0.25, 0.25, 0.25], ["O", "8h", 0, 0.0271, 0.2391], ["O", "8i", 0.229, 0.25, 0.0131]], "relaxed_in": "r²SCAN+U (U = 1 eV on Cr)", "starting_structure": "a calculated one from the Alexandria database"}, "values": {"magnetic_order": "antiferromagnetic", "kind_of_order_is_decided_in_this_method": true, "net_moment_μB_per_formula_unit": 0.0, "site_moments_μB": {"Cr": [2.39, -2.39]}, "list_of_orders": [{"order": "the ground state's order (spins opposed in all of the Cr–Cr pairs at 2.94 Å, none at 5.15 Å and none at 6.00 Å)", "energy_meV_per_magnetic_atom": -19.7}, {"order": "spins opposed in all of the Cr–Cr pairs at 2.94 Å, half at 5.15 Å and all at 6.00 Å", "energy_meV_per_magnetic_atom": -14.9}, {"order": "spins opposed in all of the Cr–Cr pairs at 2.94 Å, all at 5.15 Å and none at 6.00 Å", "energy_meV_per_magnetic_atom": -9.8}, {"order": "spins opposed in half of the Cr–Cr pairs at 2.94 Å, half at 5.15 Å and none at 6.00 Å", "energy_meV_per_magnetic_atom": -9.7}, {"order": "parallel spins", "energy_meV_per_magnetic_atom": 0}]}, "ground_state": {"method": "r²SCAN+U", "program": "dft", "energy_above_hull_meV_per_atom": 0}, "notes_on_the_results": {"notes": ["By their coarse meshes of k-points, the list's energies can be several meV off.", "Spins are opposed in all of the Cr–Cr pairs at 2.92 Å. The spins form alternating (100) layers, 2.9 Å apart.", "This is the lowest state found from ten collinear starts. The list's distances and energies, per Cr, are from rougher runs with fewer k-points, on the structure relaxed from parallel spins. With the two compared states relaxed and with the full k-points, this state lies 22 meV per Cr below parallel spins. The list leaves out further states, from −9.6 up."]}}